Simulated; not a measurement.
{"series": "Core levels of the products of the adsorption of the compounds MO2Cl2 on bare Cu(111)", "what_changes": "the central atom M", "about": "These values are gathered from the members' own records, and the series may have further members that aren't given here. A pair of members is compared in the methods that have both. The methods disagree on it if two put it in opposite orders, each by more than any stated margin, and it's otherwise too close to tell if one is within that margin. Signs are counted likewise. A percentage is null where the mean size is within the margin. Agreement between methods doesn't show that they're right.", "quantities": [{"quantity": "Cl 2p3/2 binding energy from the Fermi level, in eV", "methods_and_checks": ["Plane-wave PAW DFT in VASP 6.6.1, as the difference of total energies with and without a core hole, corrected on a surface for the hole's periodic images. Each functional takes the same structure, which r²SCAN+rVV10 in our DFT code relaxed, mostly from a learned potential's proposal. Each element's binding energies are tied to one measured line, so the functionals' agreement on their size shows little, and it's their changes between members that test them. The runs have a frozen core, and on our test molecules r²SCAN's 2p shifts of Al, Si, P and S were on average 6 to 7% larger than all-electron PySCF's, by up to 0.6 eV, and some metals' were off by as large a share or more. A small shift whose initial- and final-state parts nearly cancel can be off by a larger one. A member with unlike atoms of an element gives the sort that its note names. Unless the quantity names an element, that atom can be of another element from one member to the next, as the one that binds comes first. Outside metals each face has its own zero, its vacuum level, so a change of binding energy between faces includes that of their potentials, and spectra wouldn't show it as it stands. Members can differ in their site and coverage, and their own records have the known errors."], "members": [{"member": "SO2Cl2", "note": "2p3/2 of Cl, bonded to 3 Cu of the surface; its sort is unchecked against measurements", "r²SCAN": 198.33, "RPBE": 198.39, "PBEsol": 198.43}, {"member": "WO2Cl2", "note": "2p3/2 of Cl, bonded to 3 Cu of the surface; its sort is unchecked against measurements", "r²SCAN": 198.29, "RPBE": 198.36, "PBEsol": 198.37}], "agreement": {"margin": 0.1, "all methods": {"on_each_member's_sign": {"agree": 2, "disagree": 0}, "on_each_pair's_order": {"agree": 0, "disagree": 0, "too_close_to_tell": 1}}, "RPBE against r²SCAN": {"on_each_member's_sign": {"agree": 2, "disagree": 0}, "on_each_pair's_order": {"agree": 0, "disagree": 0, "too_close_to_tell": 1}, "mean_difference": 0.065, "mean_absolute_difference_as_percent_of_the_mean_size": 0.0, "mean_absolute_difference_in_changes_between_members_as_percent_of_their_mean_size": null}, "PBEsol against r²SCAN": {"on_each_member's_sign": {"agree": 2, "disagree": 0}, "on_each_pair's_order": {"agree": 0, "disagree": 0, "too_close_to_tell": 1}, "mean_difference": 0.09, "mean_absolute_difference_as_percent_of_the_mean_size": 0.0, "mean_absolute_difference_in_changes_between_members_as_percent_of_their_mean_size": null}}}, {"quantity": "shift of the named atom's line from the free molecule's, in eV", "methods_and_checks": ["Plane-wave PAW DFT in VASP 6.6.1, as the difference of total energies with and without a core hole, corrected on a surface for the hole's periodic images. Each functional takes the same structure, which r²SCAN+rVV10 in our DFT code relaxed, mostly from a learned potential's proposal. Each element's binding energies are tied to one measured line, so the functionals' agreement on their size shows little, and it's their changes between members that test them. The runs have a frozen core, and on our test molecules r²SCAN's 2p shifts of Al, Si, P and S were on average 6 to 7% larger than all-electron PySCF's, by up to 0.6 eV, and some metals' were off by as large a share or more. A small shift whose initial- and final-state parts nearly cancel can be off by a larger one. A member with unlike atoms of an element gives the sort that its note names. Unless the quantity names an element, that atom can be of another element from one member to the next, as the one that binds comes first. Outside metals each face has its own zero, its vacuum level, so a change of binding energy between faces includes that of their potentials, and spectra wouldn't show it as it stands. Members can differ in their site and coverage, and their own records have the known errors."], "members": [{"member": "SO2Cl2", "note": "2p3/2 of Cl, bonded to 3 Cu of the surface; counted from free SO2Cl2's Cl bonded to S; its sort is unchecked against measurements", "r²SCAN": -4.14, "RPBE": -4.18, "PBEsol": -3.94}, {"member": "WO2Cl2", "note": "4f7/2 of W in ClO2W, bonded to 2 O and Cl, and to Cu of the surface; counted from free WO2Cl2's W bonded to 2 O and 2 Cl; its sort is unchecked against measurements", "r²SCAN": -4.48, "RPBE": -4.43, "PBEsol": -4.18}], "agreement": {"margin": 0.1, "all methods": {"on_each_member's_sign": {"agree": 2, "disagree": 0}, "on_each_pair's_order": {"agree": 1, "disagree": 0}}, "RPBE against r²SCAN": {"on_each_member's_sign": {"agree": 2, "disagree": 0}, "on_each_pair's_order": {"agree": 1, "disagree": 0}, "mean_difference": 0.005, "mean_absolute_difference_as_percent_of_the_mean_size": 1.0, "mean_absolute_difference_in_changes_between_members_as_percent_of_their_mean_size": 26.5}, "PBEsol against r²SCAN": {"on_each_member's_sign": {"agree": 2, "disagree": 0}, "on_each_pair's_order": {"agree": 1, "disagree": 0}, "mean_difference": 0.25, "mean_absolute_difference_as_percent_of_the_mean_size": 5.8, "mean_absolute_difference_in_changes_between_members_as_percent_of_their_mean_size": 29.4}}}, {"quantity": "O 1s binding energy from the Fermi level, in eV", "methods_and_checks": ["Plane-wave PAW DFT in VASP 6.6.1, as the difference of total energies with and without a core hole, corrected on a surface for the hole's periodic images. Each functional takes the same structure, which r²SCAN+rVV10 in our DFT code relaxed, mostly from a learned potential's proposal. Each element's binding energies are tied to one measured line, so the functionals' agreement on their size shows little, and it's their changes between members that test them. The runs have a frozen core, and on our test molecules r²SCAN's 2p shifts of Al, Si, P and S were on average 6 to 7% larger than all-electron PySCF's, by up to 0.6 eV, and some metals' were off by as large a share or more. A small shift whose initial- and final-state parts nearly cancel can be off by a larger one. A member with unlike atoms of an element gives the sort that its note names. Unless the quantity names an element, that atom can be of another element from one member to the next, as the one that binds comes first. Outside metals each face has its own zero, its vacuum level, so a change of binding energy between faces includes that of their potentials, and spectra wouldn't show it as it stands. Members can differ in their site and coverage, and their own records have the known errors."], "members": [{"member": "SO2Cl2", "note": "1s of O in O2S, bonded to S, and to Cu of the surface; its sort is unchecked against measurements", "r²SCAN": 530.73, "RPBE": 530.75, "PBEsol": 530.95}, {"member": "WO2Cl2", "note": "1s of O in ClO2W, bonded to W, and to Cu of the surface; its sort is unchecked against measurements", "r²SCAN": 530.21, "RPBE": 530.25, "PBEsol": 530.4}], "agreement": {"margin": 0.1, "all methods": {"on_each_member's_sign": {"agree": 2, "disagree": 0}, "on_each_pair's_order": {"agree": 1, "disagree": 0}}, "RPBE against r²SCAN": {"on_each_member's_sign": {"agree": 2, "disagree": 0}, "on_each_pair's_order": {"agree": 1, "disagree": 0}, "mean_difference": 0.03, "mean_absolute_difference_as_percent_of_the_mean_size": 0.0, "mean_absolute_difference_in_changes_between_members_as_percent_of_their_mean_size": 3.8}, "PBEsol against r²SCAN": {"on_each_member's_sign": {"agree": 2, "disagree": 0}, "on_each_pair's_order": {"agree": 1, "disagree": 0}, "mean_difference": 0.205, "mean_absolute_difference_as_percent_of_the_mean_size": 0.0, "mean_absolute_difference_in_changes_between_members_as_percent_of_their_mean_size": 5.8}}}, {"quantity": "shift from the substrate's own line, of a surface atom that the species has changed, in eV", "methods_and_checks": ["Plane-wave PAW DFT in VASP 6.6.1, as the difference of total energies with and without a core hole, corrected on a surface for the hole's periodic images. Each functional takes the same structure, which r²SCAN+rVV10 in our DFT code relaxed, mostly from a learned potential's proposal. Each element's binding energies are tied to one measured line, so the functionals' agreement on their size shows little, and it's their changes between members that test them. The runs have a frozen core, and on our test molecules r²SCAN's 2p shifts of Al, Si, P and S were on average 6 to 7% larger than all-electron PySCF's, by up to 0.6 eV, and some metals' were off by as large a share or more. A small shift whose initial- and final-state parts nearly cancel can be off by a larger one. A member with unlike atoms of an element gives the sort that its note names. Unless the quantity names an element, that atom can be of another element from one member to the next, as the one that binds comes first. Outside metals each face has its own zero, its vacuum level, so a change of binding energy between faces includes that of their potentials, and spectra wouldn't show it as it stands. Members can differ in their site and coverage, and their own records have the known errors."], "members": [{"member": "SO2Cl2", "note": "2p3/2 of surface Cu bonded to 9 Cu, and to O of the species; its sort is unchecked against measurements", "r²SCAN": -0.27, "RPBE": -0.27, "PBEsol": -0.26}, {"member": "WO2Cl2", "note": "2p3/2 of surface Cu bonded to 9 Cu, and to O of the species; its sort is unchecked against measurements", "r²SCAN": -0.15, "RPBE": -0.15, "PBEsol": -0.15}], "agreement": {"margin": 0.1, "all methods": {"on_each_member's_sign": {"agree": 2, "disagree": 0}, "on_each_pair's_order": {"agree": 1, "disagree": 0}}, "RPBE against r²SCAN": {"on_each_member's_sign": {"agree": 2, "disagree": 0}, "on_each_pair's_order": {"agree": 1, "disagree": 0}, "mean_difference": 0.0, "mean_absolute_difference_as_percent_of_the_mean_size": 0.0, "mean_absolute_difference_in_changes_between_members_as_percent_of_their_mean_size": 0.0}, "PBEsol against r²SCAN": {"on_each_member's_sign": {"agree": 2, "disagree": 0}, "on_each_pair's_order": {"agree": 1, "disagree": 0}, "mean_difference": 0.005, "mean_absolute_difference_as_percent_of_the_mean_size": 2.4, "mean_absolute_difference_in_changes_between_members_as_percent_of_their_mean_size": 8.3}}}]}